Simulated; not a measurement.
{"formula": "Nb4C2SbAs", "space_group": "P-6m2", "property": "relaxed structure and formation energy", "method": {"name": "r²SCAN", "program": "dft", "known_error": "On compounds other than oxides and halides in our tests, it missed measured formation enthalpies by 0.06 eV per atom and volumes by 1.6% on average. Its competing phases and elements may have used any of our builds. Put on one zero, their energies agreed within 0.13 meV per atom in nine of ten, but about one magnetic run in fifty ended in another state."}, "notes": ["A learned potential took the relaxation's first steps, and DFT finished it. No distortion of lower symmetry was looked for, except any that an order of spins or orbitals brings, so the crystal may be unstable against one.", "The values with spin–orbit coupling rest on a further run, with no atom moved. All the others leave it out.", "The hull is built from a list of measured and predicted phases of these elements, in the same method. Most of those were relaxed by a learned potential and then loosely by DFT, which in a few left the potential's cell as it was.", "In our tests the cohesive energies of 22 transition metals missed by 0.4 eV per atom on average, and a compound carries its elements' errors in proportion.", "The states at the Fermi level are averaged over about 0.1 eV.", "A label such as Nb1 counts that element's sites, in the structure's order.", "Our list of phases has no other structure of this formula, so none was compared."], "structure": {"cell": {"a": 3.352, "c": 12.457}, "sites": [["Nb", "2g", 0, 0, 0.3527], ["Nb", "2h", "1/3", "2/3", 0.1742], ["C", "2i", "2/3", "1/3", 0.2606], ["Sb", "1a", 0, 0, 0], ["As", "1d", "1/3", "2/3", 0.5]], "relaxed_in": "r²SCAN", "before_relaxation": {"source": "a calculated one from the Open Quantum Materials Database", "space_group": "P-6m2", "cell": {"a": 3.348, "c": 12.649}, "sites": [["Nb", "2g", 0, 0, 0.3526], ["Nb", "2h", "1/3", "2/3", 0.1741], ["C", "2i", "2/3", "1/3", 0.2607], ["Sb", "1a", 0, 0, 0], ["As", "1d", "1/3", "2/3", 0.5]]}}, "values": {"formation_energy_eV_per_atom": -0.619, "energy_above_hull_meV_per_atom": 35, "cohesive_energy_eV_per_atom": 6.42, "band_gap_eV": 0.0, "states_at_fermi_level_per_eV_per_atom": 0.46, "unenhanced_sommerfeld_coefficient_mJ_per_K2_per_mol_of_atoms": 1.1, "density_g_per_cm3": 8.12, "volume_Å3_per_atom": 15.15, "magnetic_order": "none", "formation_energy_with_spin_orbit_eV_per_atom": -0.619, "band_gap_with_spin_orbit_eV": 0.0, "states_at_fermi_level_with_spin_orbit_per_eV_per_atom": 0.46, "dimensions_of_bonding": 3, "is_polar": false, "nearest_neighbours_Å": {"Nb–C": 2.21, "Nb–As": 2.67, "Nb–Sb": 2.91}, "neighbours": {"Nb1": "3 C at 2.25 Å, 3 As at 2.67 Å and 9 Nb (3 at 2.95 and 6 at 3.35 Å) [NbC₃As₃ octahedron, angles 78 to 96°]", "Nb2": "3 C at 2.21 Å, 3 Sb at 2.91 Å and 9 Nb (3 at 2.95 and 6 at 3.35 Å)", "C": "6 Nb (3 at 2.21 and 3 at 2.25 Å)", "Sb": "6 Nb at 2.91 Å and 6 Sb at 3.35 Å", "As": "6 Nb at 2.67 Å"}, "lowest_mixture_of_other_formulas": [{"formula": "Nb6C5", "space_group": "P3_112", "share_of_atoms": 0.412, "formation_energy_eV_per_atom": -0.702, "structure_is_by_analogy": true}, {"formula": "Nb3CAs2", "space_group": "P6_3/mmc", "share_of_atoms": 0.375, "formation_energy_eV_per_atom": -0.782, "structure_is_from": "our own calculations"}, {"formula": "NbSb2", "space_group": "C2/m", "share_of_atoms": 0.138, "formation_energy_eV_per_atom": -0.319, "structure_is_from": "the Materials Project"}, {"formula": "Nb5Sb4", "space_group": "I4/m", "share_of_atoms": 0.075, "formation_energy_eV_per_atom": -0.367, "structure_is_from": "the Materials Project"}], "energy_above_that_mixture_meV_per_atom": 35}, "notes_on_the_results": {"notes": ["Through its 3 C and 3 As, Nb1 shares a face with 1 Nb, edges with 9 Nb, and corners with 9 Nb (Nb–C/As–Nb 137 to 178°). Through its 3 C, Nb2 shares edges with 3 Nb, and corners with 9 Nb (Nb–C–Nb 98 to 178°). That count leaves out Sb.", "The formation energy is relative to bcc Nb, graphite, rhombohedral Sb and black As (not its usual form).", "No lower state came from starting with parallel or opposed spins."]}, "run_times": {"relaxation_and_ground_state": ["The learned potential PET-MAD, first guess at the structure, which DFT may not use (8 atoms): 10 s on 4 vCPUs (AMD EPYC).", "r²SCAN single point, 10 runs: from 6 s (8 atoms, 363 k-points, light settings) to 45 s (16 atoms, 242 k-points, spin-polarised, light settings) on 4 vCPUs (AMD EPYC), summing to 2.5 min.", "r²SCAN single point, 2 runs (16 atoms, 288 k-points, spin-polarised, light settings): 20 to 23 s each on 16 vCPUs (AMD EPYC).", "r²SCAN relaxation (8 atoms, 363 k-points, 4 steps): 13 s on 4 vCPUs (AMD EPYC).", "r²SCAN relaxation (8 atoms, 900 k-points, 4 steps): 9 s on 16 vCPUs (AMD EPYC).", "r²SCAN single point with band energies (8 atoms, 576 k-points, bands at 184 k-points): 26 s on 4 vCPUs (AMD EPYC).", "r²SCAN single point with density of states (8 atoms, 243 k-points, 1,944-point k-mesh for the density of states): 20 s on 4 vCPUs (AMD EPYC).", "r²SCAN+SOC single point with density of states (8 atoms, 243 k-points, 1,944-point k-mesh for the density of states): 24 s on 16 vCPUs (AMD EPYC).", "Together these used 35 vCPU-minutes."]}}